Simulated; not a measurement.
{"material": "amorphous Ho₂O₃ on Ge₇Sn", "family": "amorphous insulators on silicon, germanium and other cubic channels", "design": {"channel": "Ge7Sn", "host": "Ho", "guest": null, "share": 0.3, "nitrogen": 0}, "what": "one periodic stack of partly crystallised Ho₂O₃ and Ge₇Sn(001), with two interfaces", "formula": "Ho50Sn12Ge76O91", "method": "A stack is periodic, with two abrupt interfaces on Ge₇Sn(001), and has no native oxide, interlayer, hydrogen or fixed charge. The insulator has just enough extra anions to take the electrons of the faces' cut bonds. The channel is an unstrained, ordered cell of eight atoms, and not a random alloy. The insulator was melted and quenched between the faces by the learned potential PET-MAD, with every mass set to 25 u, under restraints that keep the channel whole, its back bonds free of anions, the anions apart and the film unpolarised. Then r²SCAN relaxed it for up to about eight steps at one k-point, with the channel's inner planes held, and lined up the two sides by the potentials at their atoms. The insulator's edges are medians over 6 cells of the glass alone, which PET-MAD quenched and r²SCAN relaxed. They are from PBE0 with 1/ε∞ of exact exchange, in one snapshot of PET-MAD's zero-point and 300 K vibrations. The channel's edges are HSE06's at r²SCAN's lattice, with the valence edge raised as spin–orbit coupling raises r²SCAN's. The code is our DFT code, but for the channel's lattice and spin–orbit shift and the glass's ε∞, which are VASP's.", "check_against_measurements": {"summary": "This method failed its check, against internal photoemission from one group on 12 channels and photoemission from seven groups on silicon. Between channels, a change in the insulator's conduction edge over the channel's valence edge was 0.68 eV off (root mean square), where 0.5 was allowed and predicting no change gives 0.70. A change of insulator was 0.69 eV off for electrons, against 0.64, and 0.87 for holes, against 0.92. Without silica, both were about twice as far off as predicting no change. Against internal photoemission, the conduction edges of insulators other than silica lay 0.5 eV too low on silicon, on average, and 0.5 eV too high on germanium. Barriers for holes were 0.7 eV too high on average, and Al₂O₃'s and HfO₂'s on silicon 0.9 to 2.3 eV too high. Nine of the alloy channels weren't compared, SiGe among them. The channel's gap, which the barrier for electrons subtracts, is unchecked, as are the density, the permittivity and the bonds.", "properties": {}}, "known_limit": "Where our DFT code holds a lanthanide's 4f shell in the core, it uses pslibrary's PAW files with an added f projector. That projector was set by agreement with VASP, so a repeat in VASP isn't wholly independent.", "caveats": ["The potential feels no long-range field, and it sets where the ions near the interface end up, and so the interface's dipole. Melting eight pairs again in r²SCAN moved their mean barriers by up to 0.7 eV, and the standard errors leave that out.", "A stack has a gap if r²SCAN gives it over 0.3 eV at its one k-point. The others are averaged in, and the mean is unsound if they are the majority.", "The learned potential treated Ho as Y. DFT has Ho with its 4f shell in the core, so the edges leave out any 4f levels.", "By our own rule, a cell is partly crystallised if its cations' strongest Bragg peak is over half a perfect crystal's. Glassy ones have 0.15 to 0.4 of it, and some lie between.", "The hybrid's gaps of these glasses can miss those of real films by about 2 eV either way. Silica's is 9.9 eV against a measured 8.9 (Afanas'ev and Stesmans, 2000)."], "caution": "Some of these results are doubtful; see the notes after them.", "this_stack": {"electron_barrier_ev": 2.389, "hole_barrier_ev": 2.836, "r2scan_gap_at_one_k_point_ev": 0.387}, "mean_of_all_stacks": {"electron_barrier_ev": 2.734, "hole_barrier_ev": 2.49, "percent_with_a_gap": 100.0}, "partly_crystallised": true, "strongest_bragg_peak_of_the_cations": 0.532, "mean_atom_of_the_channel_faces": {"bonds_to_insulator_anions": 2.062, "bonds_to_insulator_cations": 0.0, "bonds_along_the_face": 0.0, "share_with_under_four_bonds": 0.0}, "largest_force_left_ev_angstrom": 0.032, "quench_ps": 13.8, "structure_from_learned_potential": {"lattice_angstrom": [[11.592, 0.0, 0.0], [0.0, 11.592, 0.0], [0.0, 0.0, 32.294]], "sites_fractional": [["Ge", 0.0178, 0.0062, 0.4506], ["Ge", 0.1937, 0.2326, 0.4545], ["Ge", 0.9832, 0.4768, 0.4579], ["Ge", 0.2709, 0.8047, 0.4521], ["Ge", 0.4885, 0.9883, 0.441], ["Ge", 0.6695, 0.2028, 0.4575], ["Ge", 0.5268, 0.5234, 0.4594], ["Ge", 0.7449, 0.7416, 0.4523], ["Ge", 0.1059, 0.3719, 0.4061], ["Sn", 0.3569, 0.1397, 0.4061], ["Ge", 0.131, 0.8883, 0.4015], ["Sn", 0.3646, 0.6252, 0.4131], ["Ge", 0.6126, 0.3697, 0.4094], ["Sn", 0.8576, 0.1269, 0.4128], ["Ge", 0.628, 0.8696, 0.4035], ["Sn", 0.8751, 0.6141, 0.4054], ["Ge", 0.9911, 0.248, 0.3607], ["Ge", 0.2496, 0.0023, 0.3563], ["Ge", 0.0061, 0.7532, 0.3609], ["Ge", 0.2415, 0.4928, 0.3627], ["Ge", 0.4978, 0.2562, 0.3595], ["Ge", 0.7471, 0.9966, 0.36], ["Ge", 0.4982, 0.7451, 0.3612], ["Ge", 0.7402, 0.4883, 0.3603], ["Ge", 0.125, 0.125, 0.3156], ["Ge", 0.375, 0.375, 0.3156], ["Ge", 0.125, 0.625, 0.3156], ["Ge", 0.375, 0.875, 0.3156], ["Ge", 0.625, 0.125, 0.3156], ["Ge", 0.875, 0.375, 0.3156], ["Ge", 0.625, 0.625, 0.3156], ["Ge", 0.875, 0.875, 0.3156], ["Ge", 0.0041, 0.9959, 0.2722], ["Ge", 0.2459, 0.2541, 0.2722], ["Ge", 0.0041, 0.4959, 0.2722], ["Ge", 0.2459, 0.7541, 0.2722], ["Ge", 0.5041, 0.9959, 0.2722], ["Ge", 0.7459, 0.2541, 0.2722], ["Ge", 0.5041, 0.4959, 0.2722], ["Ge", 0.7459, 0.7541, 0.2722], ["Ge", 0.125, 0.375, 0.2258], ["Sn", 0.375, 0.125, 0.2258], ["Ge", 0.125, 0.875, 0.2258], ["Sn", 0.375, 0.625, 0.2258], ["Ge", 0.625, 0.375, 0.2258], ["Sn", 0.875, 0.125, 0.2258], ["Ge", 0.625, 0.875, 0.2258], ["Sn", 0.875, 0.625, 0.2258], ["Ge", 0.0041, 0.2541, 0.1795], ["Ge", 0.2459, 0.9959, 0.1795], ["Ge", 0.0041, 0.7541, 0.1795], ["Ge", 0.2459, 0.4959, 0.1795], ["Ge", 0.5041, 0.2541, 0.1795], ["Ge", 0.7459, 0.9959, 0.1795], ["Ge", 0.5041, 0.7541, 0.1795], ["Ge", 0.7459, 0.4959, 0.1795], ["Ge", 0.125, 0.125, 0.1361], ["Ge", 0.375, 0.375, 0.1361], ["Ge", 0.125, 0.625, 0.1361], ["Ge", 0.375, 0.875, 0.1361], ["Ge", 0.625, 0.125, 0.1361], ["Ge", 0.875, 0.375, 0.1361], ["Ge", 0.625, 0.625, 0.1361], ["Ge", 0.875, 0.875, 0.1361], ["Ge", 0.0063, 0.9973, 0.0906], ["Ge", 0.2446, 0.2558, 0.0926], ["Ge", 0.997, 0.5018, 0.0935], ["Ge", 0.2617, 0.7448, 0.0934], ["Ge", 0.5002, 0.9991, 0.0908], ["Ge", 0.7536, 0.2498, 0.0922], ["Ge", 0.5068, 0.4942, 0.0899], ["Ge", 0.7399, 0.7599, 0.0905], ["Ge", 0.124, 0.3839, 0.0502], ["Sn", 0.3743, 0.1323, 0.0438], ["Ge", 0.1492, 0.8805, 0.0517], ["Sn", 0.4113, 0.6499, 0.0412], ["Ge", 0.6373, 0.37, 0.0452], ["Sn", 0.8814, 0.13, 0.0408], ["Ge", 0.6174, 0.881, 0.0415], ["Sn", 0.866, 0.6267, 0.0446], ["Ge", 0.9995, 0.2869, 0.9962], ["Ge", 0.254, 0.9926, 0.9959], ["Ge", 0.0405, 0.744, 0.012], ["Ge", 0.2432, 0.5221, 0.0097], ["Ge", 0.5276, 0.2388, 0.9972], ["Ge", 0.7217, 0.0287, 0.9956], ["Ge", 0.556, 0.7591, 0.9751], ["Ge", 0.7645, 0.4758, 0.9939], ["Ho", 0.3027, 0.5297, 0.6195], ["O", 0.2323, 0.301, 0.5003], ["O", 0.4344, 0.1545, 0.8154], ["O", 0.5913, 0.677, 0.8012], ["O", 0.9007, 0.8562, 0.8916], ["O", 0.6817, 0.6728, 0.9783], ["O", 0.6983, 0.4493, 0.9459], ["O", 0.9066, 0.4096, 0.9832], ["Ho", 0.7793, 0.7653, 0.7973], ["O", 0.1657, 0.6162, 0.9014], ["Ho", 0.2807, 0.496, 0.7279], ["Ho", 0.7543, 0.2506, 0.7976], ["O", 0.1881, 0.6287, 0.6675], ["Ho", 0.0544, 0.5071, 0.9383], ["O", 0.8735, 0.6654, 0.7445], ["Ho", 0.7995, 0.5034, 0.882], ["O", 0.5442, 0.0063, 0.6182], ["O", 0.6782, 0.8736, 0.8439], ["O", 0.7134, 0.8801, 0.6526], ["O", 0.3667, 0.6565, 0.7366], ["O", 0.1553, 0.85, 0.8816], ["O", 0.1695, 0.0778, 0.961], ["Ho", 0.8339, 0.4991, 0.6081], ["Ho", 0.8089, 0.7524, 0.6875], ["O", 0.9999, 0.468, 0.8757], ["Ho", 0.8321, 0.2521, 0.6846], ["O", 0.44, 0.6332, 0.6472], ["Ho", 0.3954, 0.28, 0.6589], ["O", 0.4574, 0.6758, 0.9414], ["O", 0.8088, 0.3203, 0.8582], ["Ho", 0.9972, 0.0268, 0.8031], ["O", 0.5753, 0.0778, 0.4769], ["Ho", 0.84, 0.2572, 0.543], ["O", 0.4085, 0.8741, 0.8741], ["O", 0.9648, 0.8351, 0.8005], ["O", 0.957, 0.6084, 0.571], ["O", 0.1931, 0.7863, 0.4978], ["O", 0.1967, 0.6242, 0.5763], ["O", 0.5824, 0.3455, 0.8098], ["O", 0.686, 0.2845, 0.5026], ["Ho", 0.5438, 0.7908, 0.6308], ["O", 0.0887, 0.4968, 0.7463], ["O", 0.7333, 0.094, 0.5585], ["O", 0.3604, 0.1476, 0.8954], ["O", 0.0764, 0.8348, 0.5763], ["O", 0.5986, 0.1106, 0.9739], ["O", 0.3924, 0.8957, 0.4709], ["O", 0.9644, 0.9115, 0.4867], ["Ho", 0.2945, 0.7721, 0.6874], ["O", 0.249, 0.3902, 0.6686], ["Ho", 0.0514, 0.9617, 0.9197], ["Ho", 0.2301, 0.5088, 0.8482], ["O", 0.8422, 0.6405, 0.8402], ["O", 0.1928, 0.3172, 0.8746], ["O", 0.1109, 0.1126, 0.4757], ["Ho", 0.4693, 0.0006, 0.9174], ["O", 0.6957, 0.1403, 0.6679], ["O", 0.4707, 0.304, 0.9517], ["Ho", 0.822, 0.7816, 0.9464], ["O", 0.4661, 0.3961, 0.7084], ["Ho", 0.5806, 0.5117, 0.6642], ["Ho", 0.2741, 0.8276, 0.8183], ["Ho", 0.0073, 0.7082, 0.8648], ["O", 0.6365, 0.6713, 0.6943], ["O", 0.3327, 0.0083, 0.5627], ["Ho", 0.5427, 0.0251, 0.5508], ["Ho", 0.9147, 0.4942, 0.7154], ["Ho", 0.993, 0.2785, 0.8727], ["O", 0.7992, 0.9852, 0.9512], ["O", 0.9466, 0.3786, 0.4982], ["O", 0.007, 0.3337, 0.6857], ["O", 0.9856, 0.8282, 0.6756], ["O", 0.3712, 0.6556, 0.8529], ["Ho", 0.3589, 0.0088, 0.6349], ["Ho", 0.2579, 0.8276, 0.5604], ["Ho", 0.5943, 0.0187, 0.7022], ["Ho", 0.2909, 0.7497, 0.9144], ["O", 0.9725, 0.0835, 0.8789], ["O", 0.7643, 0.4236, 0.6711], ["Ho", 0.2862, 0.1971, 0.5549], ["O", 0.4655, 0.874, 0.6896], ["O", 1.0, 0.8311, 0.9693], ["Ho", 0.5109, 0.249, 0.8678], ["Ho", 0.5111, 0.4929, 0.9303], ["O", 0.4197, 0.4181, 0.878], ["Ho", 0.7839, 0.009, 0.8784], ["O", 0.8638, 0.3211, 0.7495], ["O", 0.9336, 0.1207, 0.6416], ["O", 0.7924, 0.7431, 0.5053], ["O", 0.4743, 0.4048, 0.6166], ["O", 0.259, 0.2158, 0.759], ["Ho", 0.0747, 0.2786, 0.7493], ["Ho", 0.7627, 0.035, 0.6198], ["Ho", 0.0614, 0.7122, 0.7593], ["O", 0.4668, 0.2052, 0.5554], ["Ho", 0.0884, 0.4734, 0.5461], ["O", 0.9093, 0.6072, 0.6586], ["O", 0.6684, 0.6044, 0.6003], ["O", 0.6222, 0.6478, 0.4652], ["O", 0.8077, 0.0742, 0.8141], ["Ho", 0.4984, 0.5161, 0.8208], ["O", 0.2571, 0.4489, 0.9614], ["O", 0.6102, 0.5629, 0.8785], ["O", 0.2177, 0.3754, 0.5823], ["O", 0.9734, 0.3587, 0.5866], ["O", 0.1451, 0.6663, 0.8165], ["O", 0.3355, 0.8274, 0.6213], ["Ho", 0.5634, 0.3613, 0.5569], ["Ho", 0.9986, 0.7522, 0.5202], ["Ho", 0.4617, 0.2633, 0.76], ["O", 0.0288, 0.0897, 0.7372], ["O", 0.4256, 0.9101, 0.7795], ["O", 0.0544, 0.2195, 0.8123], ["O", 0.7339, 0.3573, 0.5803], ["O", 0.426, 0.1248, 0.7007], ["O", 0.9044, 0.6232, 0.9267], ["O", 0.1968, 0.0074, 0.8093], ["Ho", 0.0534, 0.6982, 0.6239], ["O", 0.338, 0.4412, 0.7922], ["Ho", 0.0418, 0.0006, 0.6784], ["O", 0.6169, 0.1434, 0.7587], ["Ho", 0.1067, 0.2953, 0.6315], ["Ho", 0.5269, 0.7553, 0.7432], ["Ho", 0.6356, 0.673, 0.5386], ["Ho", 0.2498, 0.1769, 0.8302], ["Ho", 0.5535, 0.7468, 0.8687], ["O", 0.525, 0.5094, 0.5149], ["O", 0.6037, 0.8504, 0.9317], ["O", 0.1344, 0.6313, 0.99], ["Ho", 0.2617, 0.2676, 0.9343], ["O", 0.2556, 0.1718, 0.6243], ["O", 0.3357, 0.904, 0.9609], ["O", 0.6708, 0.8876, 0.7506], ["O", 0.0624, 0.2953, 0.9452], ["Ho", 0.5784, 0.0047, 0.8055], ["O", 0.55, 0.8212, 0.5597], ["O", 0.2247, 0.9692, 0.6816], ["O", 0.0584, 0.5822, 0.4877], ["O", 0.2018, 0.834, 0.7495], ["Ho", 0.2871, 0.0192, 0.7439], ["O", 0.6033, 0.085, 0.8754]]}, "structure_after_r2scan": {"lattice_angstrom": [[11.592, 0.0, 0.0], [0.0, 11.592, 0.0], [0.0, 0.0, 32.294]], "sites_fractional": [["Ge", 0.0197, 0.0033, 0.4481], ["Ge", 0.2037, 0.2226, 0.4533], ["Ge", 0.9878, 0.4718, 0.4595], ["Ge", 0.272, 0.8052, 0.452], ["Ge", 0.4941, 0.9865, 0.4429], ["Ge", 0.6729, 0.2021, 0.4597], ["Ge", 0.528, 0.527, 0.4598], ["Ge", 0.7452, 0.7397, 0.4517], ["Ge", 0.1112, 0.367, 0.4081], ["Sn", 0.3641, 0.1326, 0.4054], ["Ge", 0.1331, 0.8858, 0.4005], ["Sn", 0.3656, 0.6257, 0.4136], ["Ge", 0.6123, 0.3682, 0.4113], ["Sn", 0.8575, 0.1249, 0.4135], ["Ge", 0.6311, 0.87, 0.4039], ["Sn", 0.8774, 0.6096, 0.4072], ["Ge", 0.9916, 0.2495, 0.3611], ["Ge", 0.25, 0.001, 0.3554], ["Ge", 0.006, 0.7506, 0.3607], ["Ge", 0.2419, 0.492, 0.3626], ["Ge", 0.4991, 0.257, 0.3593], ["Ge", 0.7473, 0.9974, 0.3594], ["Ge", 0.5, 0.7455, 0.3612], ["Ge", 0.7408, 0.4877, 0.3605], ["Ge", 0.125, 0.125, 0.3156], ["Ge", 0.375, 0.375, 0.3156], ["Ge", 0.125, 0.625, 0.3156], ["Ge", 0.375, 0.875, 0.3156], ["Ge", 0.625, 0.125, 0.3156], ["Ge", 0.875, 0.375, 0.3156], ["Ge", 0.625, 0.625, 0.3156], ["Ge", 0.875, 0.875, 0.3156], ["Ge", 0.0041, 0.9959, 0.2722], ["Ge", 0.2459, 0.2541, 0.2722], ["Ge", 0.0041, 0.4959, 0.2722], ["Ge", 0.2459, 0.7541, 0.2722], ["Ge", 0.5041, 0.9959, 0.2722], ["Ge", 0.7459, 0.2541, 0.2722], ["Ge", 0.5041, 0.4959, 0.2722], ["Ge", 0.7459, 0.7541, 0.2722], ["Ge", 0.125, 0.375, 0.2258], ["Sn", 0.375, 0.125, 0.2258], ["Ge", 0.125, 0.875, 0.2258], ["Sn", 0.375, 0.625, 0.2258], ["Ge", 0.625, 0.375, 0.2258], ["Sn", 0.875, 0.125, 0.2258], ["Ge", 0.625, 0.875, 0.2258], ["Sn", 0.875, 0.625, 0.2258], ["Ge", 0.0041, 0.2541, 0.1795], ["Ge", 0.2459, 0.9959, 0.1795], ["Ge", 0.0041, 0.7541, 0.1795], ["Ge", 0.2459, 0.4959, 0.1795], ["Ge", 0.5041, 0.2541, 0.1795], ["Ge", 0.7459, 0.9959, 0.1795], ["Ge", 0.5041, 0.7541, 0.1795], ["Ge", 0.7459, 0.4959, 0.1795], ["Ge", 0.125, 0.125, 0.1361], ["Ge", 0.375, 0.375, 0.1361], ["Ge", 0.125, 0.625, 0.1361], ["Ge", 0.375, 0.875, 0.1361], ["Ge", 0.625, 0.125, 0.1361], ["Ge", 0.875, 0.375, 0.1361], ["Ge", 0.625, 0.625, 0.1361], ["Ge", 0.875, 0.875, 0.1361], ["Ge", 0.0065, 0.9973, 0.0903], ["Ge", 0.2459, 0.2536, 0.0924], ["Ge", 0.9974, 0.5003, 0.0934], ["Ge", 0.2622, 0.7459, 0.0928], ["Ge", 0.5022, 0.9963, 0.0902], ["Ge", 0.7541, 0.2499, 0.0918], ["Ge", 0.5064, 0.4942, 0.0898], ["Ge", 0.7402, 0.7593, 0.09], ["Ge", 0.1249, 0.3821, 0.0505], ["Sn", 0.3748, 0.129, 0.0429], ["Ge", 0.1493, 0.8808, 0.0508], ["Sn", 0.4089, 0.646, 0.0396], ["Ge", 0.6388, 0.3712, 0.0446], ["Sn", 0.8824, 0.1311, 0.0393], ["Ge", 0.6203, 0.8799, 0.0396], ["Sn", 0.8686, 0.6271, 0.0439], ["Ge", 0.0017, 0.2894, 0.9963], ["Ge", 0.2575, 0.9898, 0.9939], ["Ge", 0.0423, 0.7428, 0.0114], ["Ge", 0.2417, 0.5182, 0.0096], ["Ge", 0.5283, 0.2375, 0.9974], ["Ge", 0.723, 0.0282, 0.9944], ["Ge", 0.5585, 0.7532, 0.9752], ["Ge", 0.7673, 0.4783, 0.9935], ["Ho", 0.2885, 0.5344, 0.6217], ["O", 0.2507, 0.2845, 0.499], ["O", 0.4383, 0.1502, 0.8123], ["O", 0.5948, 0.6746, 0.801], ["O", 0.9038, 0.8534, 0.8915], ["O", 0.6861, 0.6688, 0.977], ["O", 0.7057, 0.447, 0.9447], ["O", 0.9102, 0.4108, 0.9823], ["Ho", 0.7876, 0.7619, 0.7975], ["O", 0.1702, 0.6131, 0.9021], ["Ho", 0.2874, 0.4918, 0.7311], ["Ho", 0.7599, 0.249, 0.7964], ["O", 0.1742, 0.6434, 0.6659], ["Ho", 0.0581, 0.5036, 0.9385], ["O", 0.8826, 0.6736, 0.7437], ["Ho", 0.8078, 0.5004, 0.8814], ["O", 0.5324, 0.0164, 0.6237], ["O", 0.6841, 0.8703, 0.8424], ["O", 0.7019, 0.8798, 0.6505], ["O", 0.3681, 0.6542, 0.7362], ["O", 0.1602, 0.8466, 0.8817], ["O", 0.1757, 0.0745, 0.9581], ["Ho", 0.8239, 0.51, 0.6098], ["Ho", 0.7991, 0.7616, 0.6892], ["O", 0.0026, 0.4628, 0.877], ["Ho", 0.8387, 0.2591, 0.6839], ["O", 0.4296, 0.6338, 0.649], ["Ho", 0.3889, 0.2844, 0.6597], ["O", 0.4621, 0.6681, 0.9412], ["O", 0.8165, 0.3186, 0.8563], ["Ho", 0.0013, 0.0275, 0.8039], ["O", 0.5819, 0.0764, 0.4787], ["Ho", 0.8376, 0.2643, 0.548], ["O", 0.4107, 0.8681, 0.8739], ["O", 0.9719, 0.8339, 0.8024], ["O", 0.9451, 0.6169, 0.5716], ["O", 0.1948, 0.7857, 0.4979], ["O", 0.1811, 0.627, 0.5781], ["O", 0.5881, 0.3397, 0.808], ["O", 0.6856, 0.2763, 0.5067], ["Ho", 0.5381, 0.7914, 0.6305], ["O", 0.0926, 0.4997, 0.7474], ["O", 0.7542, 0.0929, 0.5685], ["O", 0.3678, 0.1462, 0.8942], ["O", 0.0683, 0.8407, 0.5732], ["O", 0.6006, 0.1116, 0.9731], ["O", 0.3943, 0.8937, 0.4708], ["O", 0.9644, 0.9053, 0.483], ["Ho", 0.2963, 0.7699, 0.6872], ["O", 0.2461, 0.3965, 0.67], ["Ho", 0.0555, 0.9578, 0.9187], ["Ho", 0.2401, 0.5083, 0.8498], ["O", 0.8513, 0.636, 0.8392], ["O", 0.198, 0.3154, 0.8744], ["O", 0.1151, 0.1061, 0.4729], ["Ho", 0.4734, 0.9958, 0.9159], ["O", 0.7409, 0.1115, 0.6691], ["O", 0.4701, 0.3062, 0.9531], ["Ho", 0.8261, 0.7796, 0.9463], ["O", 0.4652, 0.3976, 0.709], ["Ho", 0.5718, 0.5149, 0.6642], ["Ho", 0.2765, 0.8302, 0.8195], ["Ho", 0.0125, 0.7055, 0.8664], ["O", 0.6335, 0.6721, 0.6937], ["O", 0.3086, 0.0148, 0.5662], ["Ho", 0.5719, 0.0373, 0.5594], ["Ho", 0.9191, 0.5013, 0.7142], ["Ho", 0.9979, 0.275, 0.8727], ["O", 0.7981, 0.9825, 0.9498], ["O", 0.9468, 0.3777, 0.5011], ["O", 0.0085, 0.3433, 0.6867], ["O", 0.9464, 0.8703, 0.6599], ["O", 0.3783, 0.6487, 0.8547], ["Ho", 0.3504, 0.0107, 0.6346], ["Ho", 0.249, 0.8382, 0.5605], ["Ho", 0.6, 0.0165, 0.6952], ["Ho", 0.2983, 0.7446, 0.914], ["O", 0.9775, 0.0782, 0.8769], ["O", 0.7638, 0.4275, 0.6712], ["Ho", 0.2906, 0.2004, 0.5573], ["O", 0.4642, 0.8723, 0.6907], ["O", 0.0018, 0.8292, 0.9682], ["Ho", 0.5138, 0.241, 0.8647], ["Ho", 0.5219, 0.4894, 0.9289], ["O", 0.4311, 0.413, 0.8771], ["Ho", 0.7877, 0.0041, 0.8771], ["O", 0.8662, 0.325, 0.7487], ["O", 0.9701, 0.136, 0.6412], ["O", 0.7923, 0.7434, 0.5048], ["O", 0.4667, 0.4082, 0.6171], ["O", 0.2601, 0.2156, 0.7578], ["Ho", 0.0746, 0.2816, 0.7498], ["Ho", 0.8192, 0.0081, 0.6238], ["Ho", 0.0699, 0.7055, 0.7631], ["O", 0.4728, 0.2033, 0.5594], ["Ho", 0.0754, 0.4812, 0.5497], ["O", 0.9029, 0.6203, 0.6595], ["O", 0.6576, 0.6117, 0.6007], ["O", 0.617, 0.6556, 0.4654], ["O", 0.8102, 0.0719, 0.8134], ["Ho", 0.5066, 0.5103, 0.8211], ["O", 0.2528, 0.4428, 0.9617], ["O", 0.6179, 0.5612, 0.8772], ["O", 0.2076, 0.3781, 0.5826], ["O", 0.9618, 0.3691, 0.5906], ["O", 0.1537, 0.6644, 0.819], ["O", 0.335, 0.8278, 0.6201], ["Ho", 0.557, 0.3674, 0.5582], ["Ho", 0.9984, 0.7522, 0.5183], ["Ho", 0.4715, 0.2562, 0.7575], ["O", 0.0218, 0.0962, 0.7389], ["O", 0.4328, 0.9066, 0.7805], ["O", 0.0596, 0.2198, 0.8125], ["O", 0.7256, 0.369, 0.581], ["O", 0.4319, 0.1281, 0.7013], ["O", 0.9102, 0.623, 0.9255], ["O", 0.2035, 0.009, 0.8088], ["Ho", 0.0414, 0.7102, 0.6219], ["O", 0.3421, 0.4403, 0.7939], ["Ho", 0.0497, 0.0102, 0.6816], ["O", 0.6255, 0.1411, 0.7559], ["Ho", 0.1007, 0.2944, 0.632], ["Ho", 0.5279, 0.7555, 0.7436], ["Ho", 0.6357, 0.6823, 0.5386], ["Ho", 0.2539, 0.181, 0.8274], ["Ho", 0.558, 0.7436, 0.8674], ["O", 0.5266, 0.5135, 0.5153], ["O", 0.6028, 0.8458, 0.9315], ["O", 0.1347, 0.6291, 0.9898], ["Ho", 0.2654, 0.2637, 0.9334], ["O", 0.2557, 0.1786, 0.6272], ["O", 0.3395, 0.8999, 0.9595], ["O", 0.6783, 0.8812, 0.7475], ["O", 0.0646, 0.2904, 0.9452], ["Ho", 0.5914, 0.0018, 0.802], ["O", 0.5629, 0.8353, 0.5616], ["O", 0.227, 0.9651, 0.6842], ["O", 0.0571, 0.5804, 0.4897], ["O", 0.2043, 0.8315, 0.7509], ["Ho", 0.3004, 0.0151, 0.745], ["O", 0.6065, 0.0787, 0.8734]]}, "definitions": "The barrier for holes is the channel's valence edge less the insulator's, and that for electrons is the insulator's conduction edge less the channel's. By our own rule, the glass's valence edge passes over one filled level for every 20 anions, which in oxides usually puts it 0.2 to 0.7 eV under the highest, and with nitrogen can put it further. Its conduction edge passes over up to as many empty levels that are spread over fewer than ten atoms.", "notes_on_the_results": {"caveats": ["The channel has next to no gap in this calculation, and any that the real one has would lower the barrier for electrons."]}, "run_times": ["r²SCAN and HSE06 on the channel's crystal in our DFT code (8 atoms): 55 s on 16 vCPUs (Intel Xeon).", "melt, quench and vibrations of the glass with PET-MAD, 6 runs (95 atoms): 888 to 1,069 s each on 4 vCPUs (Intel Xeon).", "r²SCAN relaxation of the glass in our DFT code, 6 runs (95 atoms): 86 to 418 s each on 16 vCPUs (AMD EPYC).", "levels of the glass in our DFT code, once with HSE06 and twice with dielectric-dependent PBE0, 6 runs (95 atoms): 182 to 625 s each on 16 vCPUs (AMD EPYC, Intel Xeon).", "melt and quench of the insulator on the channel with PET-MAD, 10 runs (229 atoms): 787 to 1,565 s each on 16 vCPUs (AMD EPYC, Intel Xeon).", "r²SCAN relaxation of the stack in our DFT code, 10 runs (229 atoms): 390 to 1,301 s each on 16 vCPUs (AMD EPYC, Intel Xeon)."]}